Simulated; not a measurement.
{"formula": "AlCr5Se8", "space_group": "F-43m", "property": "surface energy and band edges", "of": {"face": "(3 1 1)", "terminations": ["Se (out of 3 Se), with Se at 0.18 Å, Al at 0.42 Å, 2 Cr (out of 3 Cr) at 0.85 Å and Se at 1.50 Å beneath it as cut", "Cr, with Cr (out of 3 Cr) at 0.45 Å, 2 Se (out of 3 Se) at 1.30 Å and Cr at 2.01 Å beneath it as cut"]}, "method": {"name": "r²SCAN on a slab", "program": "dft"}, "notes": ["The cut isn't flat, but goes round some atoms.", "The cut breaks 10.7 Cr–Se (2.48 to 2.61 Å) and 1.1 Al–Se (2.43 Å) bonds per nm², for the two new faces together.", "The slab's two sides differ, so its energy and stress are their means, and any pair of numbers is in the order of the terminations.", "The slab is bare and stoichiometric. A learned potential (PET-OMat) chose its cut.", "The remaining notes are on the crystal's structure and ground state.", "r²SCAN can choose the wrong magnetic order, or give one to a crystal that really has none."], "caution": "Some of these results are doubtful; see the notes after them.", "structure": {"cell": {"a": 10.602}, "sites": [["Al", "4a", 0, 0, 0], ["Cr", "4c", 0.25, 0.25, 0.25], ["Cr", "16e", 0.6221, 0.6221, 0.6221], ["Se", "16e", 0.3851, 0.3851, 0.3851], ["Se", "16e", 0.8677, 0.8677, 0.8677]], "relaxed_in": "r²SCAN", "starting_structure": "a calculated one from the Alexandria database", "slab": {"atoms": 84, "thickness_A": 19.2, "surface_cell": {"a": 7.5, "b": 12.98, "gamma": 106.8}}}, "values": {"mean_surface_energy_J_per_m2": null, "ionisation_energy_eV": null, "electron_affinity_eV": null}, "ground_state": {"method": "r²SCAN", "program": "dft", "energy_above_hull_meV_per_atom": 0, "magnetic_order": "ferromagnetic"}, "notes_on_the_results": {"notes": ["As cut, the slab has an electric field inside, from a polar cut or from charge that passes between its sides, and it wasn't relaxed. Another termination of this face needn't have one. Such a field tilts a slab's levels, and makes its energy depend on its thickness. So its figures are unreliable, and none is given as a value.", "The remaining notes are on the crystal's structure and ground state.", "Without a U, the gap in r²SCAN of a compound with moments on an open d shell can be several times too narrow."], "on_the_method": {"known_error": "None applies, since it gives no value."}}, "run_times": {"this_property": ["The learned potential PET-OMat, first guess at the structure, which DFT may not use (14 atoms): 11 s on 4 vCPUs (AMD EPYC).", "The learned potential PET-OMat, screening and relaxations of candidate slabs, 4 runs: from 92 s (at most 96 atoms, 1 face) to 4.2 min (at most 96 atoms, 7 faces) on 16 vCPUs, summing to 9.5 min.", "r²SCAN single point, 30 runs (spin-polarised): from 21 s (28 atoms, 16 k-points, cell with vacuum) to 14 min (84 atoms, 40 k-points, cell with vacuum) on 16 vCPUs, summing to 2.3 h.", "r²SCAN single point, 4 runs (spin-polarised): from 65 s (28 atoms, 9 k-points, cell with vacuum) to 3.1 min (14 atoms, 176 k-points) on 4 vCPUs, summing to 6.5 min.", "r²SCAN relaxation in a fixed cell, 12 runs (spin-polarised, cell with vacuum): from 43 s (28 atoms, 9 k-points, 6 steps) to 12 min (84 atoms, 15 k-points, 7 steps) on 16 vCPUs (AMD EPYC), summing to 49 min.", "HSE06 single point with band energies, 2 runs (14 atoms, 3×3×3 k-mesh, bands at 5 k-points, spin-polarised): 51 to 59 s each on 16 vCPUs (AMD EPYC).", "PBEsol+U single point, 6 runs (14 atoms, 2×2×2 k-mesh, spin-polarised): 7 to 17 s each on 4 vCPUs (AMD EPYC), summing to 77 s.", "PBEsol+U search for the lowest filling of the orbitals (14 atoms, 2×2×2 k-mesh, spin-polarised, light settings): 78 s on 4 vCPUs (AMD EPYC).", "r²SCAN single point with band energies, 2 runs (14 atoms, bands at 1 k-point, spin-polarised): 14 s (3×3×3 k-mesh) and 19 s (4×4×4 k-mesh) on 4 vCPUs (AMD EPYC).", "r²SCAN single point with band energies (42 atoms, 64 k-points, bands at 7 k-points, spin-polarised, cell with vacuum): 2.1 min on 16 vCPUs (AMD EPYC).", "HSE06 single point, 4 runs (spin-polarised, cell with vacuum): from 3.5 min (28 atoms, 9 k-points) to 24 min (56 atoms, 6 k-points) on 16 vCPUs (AMD EPYC), summing to 70 min.", "Together these used 73 vCPU-hours.", "These runs were for 6 cuts of its faces together."]}}